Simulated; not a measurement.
{"formula": "CaY2Al", "space_group": "P4/mmm", "property": "relaxed structure and formation energy", "method": {"name": "r²SCAN", "program": "dft", "known_error": "On alloys and other crystals with few anions or none in our tests, it missed measured formation enthalpies by 0.05 eV per atom and volumes by 1.5% on average. Its competing phases and elements may have used any of our builds. Put on one zero, their energies agreed within 0.13 meV per atom in nine of ten, but about one magnetic run in fifty ended in another state."}, "notes": ["A learned potential took the relaxation's first steps, and DFT finished it. No distortion of lower symmetry was looked for, except any that an order of spins or orbitals brings, so the crystal may be unstable against one.", "The hull is built from a list of measured and predicted phases of these elements, in the same method. Most of those were relaxed by a learned potential and then loosely by DFT, which in a few left the potential's cell as it was.", "In our tests the cohesive energies of 22 transition metals missed by 0.4 eV per atom on average, and a compound carries its elements' errors in proportion.", "The states at the Fermi level are averaged over about 0.1 eV.", "The formation energy is relative to fcc Ca, hcp Y (ferromagnetic in r²SCAN, unlike the real metal; the moments lower that metal by about 40 meV per Y atom) and fcc Al.", "Our list of phases has no other structure of this formula, so none was compared."], "caution": "Some of these results are doubtful; see the notes after them.", "structure": {"cell": {"a": 3.542, "c": 9.744}, "sites": [["Ca", "1a", 0, 0, 0], ["Y", "2h", 0.5, 0.5, 0.3088], ["Al", "1b", 0, 0, 0.5]], "relaxed_in": "r²SCAN", "before_relaxation": {"source": "a calculated one from the Alexandria database", "space_group": "P4/mmm", "cell": {"a": 3.609, "c": 9.306}, "sites": [["Ca", "1a", 0, 0, 0], ["Y", "2h", 0.5, 0.5, 0.307], ["Al", "1b", 0, 0, 0.5]]}}, "values": {"formation_energy_eV_per_atom": -0.163, "energy_above_hull_meV_per_atom": 89, "cohesive_energy_eV_per_atom": 3.64, "band_gap_eV": 0.0, "states_at_fermi_level_per_eV_per_atom": 0.72, "unenhanced_sommerfeld_coefficient_mJ_per_K2_per_mol_of_atoms": 1.69, "density_g_per_cm3": 3.33, "volume_Å3_per_atom": 30.56, "magnetic_order": "ferromagnetic", "kind_of_order_is_decided_in_this_method": false, "net_moment_μB_per_formula_unit": 0.8, "dimensions_of_bonding": 3, "is_polar": false, "nearest_neighbours_Å": {"Y–Al": 3.12, "Ca–Ca": 3.54}, "neighbours": {"Ca": "4 Ca at 3.54 Å and 8 Y at 3.92 Å [cuboctahedron]", "Y": "4 Al at 3.12 Å, 5 Y (4 at 3.54 and 1 at 3.73 Å) and 4 Ca at 3.92 Å", "Al": "8 Y at 3.12 Å"}, "shortest_distances_of_other_pairs_Å": {"Al–Al": 3.54}, "lowest_mixture_of_other_formulas": [{"formula": "Y2Al", "space_group": "Pnma", "share_of_atoms": 0.75, "formation_energy_eV_per_atom": -0.336, "structure_is_from": "the Materials Project"}, {"formula": "Ca", "share_of_atoms": 0.25}], "energy_above_that_mixture_meV_per_atom": 89}, "notes_on_the_results": {"notes": ["The magnetic order is undecided, since no order with opposed spins was tried. DFT often gives a metal weak moments that the real one lacks, so this one's may not be real."]}, "run_times": {"relaxation_and_ground_state": ["The learned potential PET-MAD, first guess at the structure, which DFT may not use (4 atoms): 13 s on 4 vCPUs (AMD EPYC).", "r²SCAN single point, 4 runs (4 atoms): from 6 s (256 k-points, light settings) to 10 s (256 k-points, spin-polarised, light settings) on 4 vCPUs, summing to 34 s.", "r²SCAN relaxation, 2 runs (4 atoms, 324 k-points, 6 steps): 14 s and 28 s (spin-polarised) on 4 vCPUs (AMD EPYC).", "r²SCAN relaxation, 2 runs (4 atoms, 5 steps): 14 s (1,620 k-points) and 22 s (1,690 k-points, spin-polarised) on 16 vCPUs (AMD EPYC).", "r²SCAN single point with band energies (4 atoms, 1,690 k-points, bands at 186 k-points, spin-polarised): 14 s on 16 vCPUs (AMD EPYC).", "Together these used 19 vCPU-minutes."]}}